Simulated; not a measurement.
{"title": "Diffusion of Ge through hexagonal MoC, by Mo vacancies", "series": ["Ge in conducting carbides, on a metal's site", "Guests in hexagonal MoC, on the Mo site"], "method": "Plane-wave PAW DFT in our DFT code, in a neutral periodic cell of the ideal crystal, of fixed size, at 0 K, with no zero-point energy or spin–orbit coupling. The learned potential PET-OMat-S 1.0 proposed starting structures, and gives none of the values. r²SCAN relaxed them with quicker settings: a 2×2×2 k-mesh, a smearing of 0.2 eV, coarser grids, larger cores for a host's late metals, and plane waves that fade out around 390 eV. r²SCAN's energies are single points at those structures, on a 6×6×6 mesh (interpolated from a coarser one) with that cutoff at 450 eV and a search for lower electronic and magnetic states, and are extrapolated from a smearing of 0.1 eV to none. PBEsol, RPBE and optB86b-vdW gave single points on the coarse mesh, with spin only where r²SCAN has moments and with those structures stretched to each one's own lattice, and take r²SCAN's correction for the mesh.", "search": "The potential found 25 forms and tried 118 paths between them. r²SCAN then made 29 relaxations, screened the saddles that could matter by single points, and made 22 climbing-image elastic bands, from bent starts. No saddle's vibrations were calculated. The search allows one vacancy, within 5.1 Å of the guest, and at most one host atom on a wrong site, so it leaves out clusters of vacancies. This is diffusion through the perfect lattice, while in a real film grain boundaries are often much faster.", "definitions": "The migration barrier is the highest saddle of the lowest path found on which the guest can travel without end, over the defect's lowest form. The pair has to travel as a whole, so the vacancy must also get round the guest, or leave it and come back. A binding energy is positive where the two attract. The activation energies are the highest saddle over the lone guest on its site, with and without the cost of making the vacancy, and hold at low temperature while few guests are paired. But where a vacancy costs less than the binding energy, most guests on these sites are paired in equilibrium, so the one with equilibrium vacancies counts from the pair, and equals the migration barrier. Clusters aren't allowed for. A guest that prefers another sort of site has to pay that difference too. A removed host atom goes to a reservoir at either of two limits. Each is where the host meets that pure element (body-centred cubic Mo; diamond) or, if that comes first, where the other element's vacancies cost nothing. Each method has its own limits, which are named as in r²SCAN. These are outer bounds, which ignore antisites, the host's other compounds and any that the guest would form. A relaxation volume is by how much the defect would swell the crystal at a fixed shape (which the bulk modulus also assumes), and directions are on the conventional cell's three axes.", "known_errors": "Against measurements, the main method's activation energies with equilibrium vacancies, taken at a pure element's chemical potential or midway between the two and not at these records' narrower limits, were 51% off on average (2.25 eV, and at worst 101% too high, for Mo in MoSi₂) for 10 cases in TiC, ZrC, NbC, NiAl, MoSi₂, TiSi₂, CoSi₂ and TiN, and 9 were too high. That misses our mark for the values. The other functionals erred alike. The cell's size and the search's limits explain a part. The rest, which wasn't tested, is probably that real samples are off stoichiometry, and diffuse by clusters of defects or along boundaries. So diffusion in a real film may be many decades faster. The barrier wasn't checked apart from the other terms. In tests, a final mesh 1.6 times as dense moved 9 barriers by 0.01 eV on average (0.4% of their size, and 0.03 eV at most), and 21 vacancies' formation energies by 0.03 eV on average (1.4% of their size, and 0.13 eV at most). Cells of twice the size moved 14 barriers by 0.09 eV on average (3.0% of their size, and 0.39 eV at most), and 12 vacancies' formation energies by 0.07 eV on average (2.3% of their size, and 0.29 eV at most). VASP in our DFT code's place moved 7 barriers by 0.01 eV on average (0.3% of their size, and 0.02 eV at most), and 4 vacancies' formation energies by 0.01 eV on average (0.3% of their size, and 0.02 eV at most). The search can miss a lower path or form. Of 53 routes that a test searched again, twice as hard and with other potentials, 4 ended with a saddle or a resting form over 0.1 eV lower, and 2 with one that much higher, by up to 23% of the barrier. Binding energies are less sure in proportion. The denser mesh moved 7 of them by 0.03 eV on average (9% of their size, and 0.06 eV at most), and the larger cells moved 10 by 0.04 eV (10%, and 0.14 eV at most).", "host": {"name": "hexagonal MoC", "structure": "WC type", "space_group": "P-6m2 (187)", "r²SCAN lattice constants, Å": [2.912, 2.912, 2.817], "r²SCAN bulk modulus, GPa": 365, "supercell": "128 sites, at least 11.27 Å from their images", "formation energy, eV per atom": {"r²SCAN": -0.21, "PBEsol": -0.23, "RPBE": -0.18, "optB86b-vdW": -0.23}, "r²SCAN mean Bader charges, e": {"Mo": 1.34, "C": -1.34}, "r²SCAN chemical potentials, in eV from the pure elements'": {"Mo-rich": {"Mo": 0.0, "C": -0.43}, "C-rich": {"Mo": -0.43, "C": 0.0}}}, "values": {"vacancy's formation energy, eV": {"against pure Mo": {"r²SCAN": 5.99, "PBEsol": 6.28, "RPBE": 5.59, "optB86b-vdW": 6.09}, "Mo-rich": {"r²SCAN": 5.99, "PBEsol": 6.28, "RPBE": 5.59, "optB86b-vdW": 6.09}, "C-rich": {"r²SCAN": 5.56, "PBEsol": 5.83, "RPBE": 5.22, "optB86b-vdW": 5.64}}, "activation energy with equilibrium vacancies, eV": {"Mo-rich": {"r²SCAN": 7.97, "PBEsol": 8.66, "RPBE": 7.66, "optB86b-vdW": 8.35}, "C-rich": {"r²SCAN": 7.55, "PBEsol": 8.21, "RPBE": 7.29, "optB86b-vdW": 7.9}}, "binding energy of the lowest pair, eV": {"r²SCAN": 0.83, "PBEsol": 0.5, "RPBE": 0.64, "optB86b-vdW": 0.61}, "activation energy at a fixed concentration of vacancies, eV": {"r²SCAN": 1.98, "PBEsol": 2.38, "RPBE": 2.07, "optB86b-vdW": 2.26}, "r²SCAN binding energy of a pair 5.04 Å apart, partly with the quicker settings, eV": 0.0, "the path's highest hop that moves the guest": {"in which": "the guest moves 1.49 Å", "its top over the lowest pair, eV": {"r²SCAN": 0.54, "RPBE": 0.4, "optB86b-vdW": 0.36}}, "directions": "That barrier is for travel within the (0 0 1) plane or any equivalent. A vacancy that goes further than 5.1 Å from the guest wasn't tried, and might open more directions at that barrier.", "migration barrier in all three dimensions (an upper bound), eV": {"r²SCAN": 3.55, "PBEsol": 3.41, "RPBE": 3.26, "optB86b-vdW": 3.41}}, "the lowest form, in r²SCAN": {"form": "The guest lies off the sites, 1.41 Å from the nearest. Empty sites: Mo (1.4 Å from the guest), Mo (1.4 Å from the guest).", "guest's nearest atoms' distances, Å": {"C": [1.88, 1.88, 1.88]}, "guest's Bader charge, e": 1.32, "guest's Bader volume, Å³": 12.3, "guest's moment, μB": 0.0, "relaxation volume, Å³": 2.1, "atoms around the guest (x y z from it, Å)": "C 1.62 -0.94 0.00; C 0.00 1.88 0.00; C -1.62 -0.94 0.00; Mo 2.92 -0.01 -1.43; Mo 1.45 2.54 -1.43; Mo -2.92 -0.01 -1.43; Mo -1.45 2.54 -1.43; Mo 1.47 -2.52 -1.43; Mo -1.47 -2.52 -1.43; Mo 2.92 -0.01 1.43; Mo -2.92 -0.01 1.43; Mo 1.45 2.54 1.43; Mo -1.45 2.54 1.43; Mo 1.47 -2.52 1.43; Mo -1.47 -2.52 1.43; C 2.89 1.67 0.00; C 0.00 -3.34 0.00; C -2.90 1.67 0.00; C 0.00 1.79 -2.88; C 1.55 -0.89 -2.89; C -1.55 -0.89 -2.89; C 0.00 1.79 2.89"}, "the highest saddle, in r²SCAN": {"on a hop in which": "an atom of Mo moves 2.87 Å", "that atom's nearest atoms' distances, Å": {"C": [1.92, 1.92, 2.48, 2.48], "Mo": [2.47]}, "guest's nearest atoms' distances, Å": {"C": [2.16, 2.16, 2.16, 2.16, 2.57, 2.57], "Mo": [2.64, 2.64]}, "guest's Bader charge, e": 0.99, "guest's Bader volume, Å³": 11.2, "guest's moment, μB": 0.0, "relaxation volume, Å³": 2.6, "atoms around the guest (x y z from it, Å)": "C -1.20 -1.08 1.44; C -1.20 -1.08 -1.44; C 0.34 1.58 1.44; C 0.34 1.58 -1.44; C 1.76 -1.02 -1.56; C 1.76 -1.02 1.56; Mo -1.15 2.37 0.00; Mo -2.63 -0.19 0.00; Mo 0.32 -0.18 -2.80; Mo 0.32 -0.18 2.80; Mo -1.11 -2.75 0.00; Mo 1.83 2.34 0.00; Mo 2.71 -1.60 0.00; C -2.59 1.50 -1.41; C -2.59 1.50 1.41"}, "path": {"about": "Energies here are r²SCAN's with the quicker settings, over form A, which is the lowest with the final ones. These hops can be repeated without end, and each round advances the guest by 2.52 Å along [1 -1 0] on average.", "forms": {"A": {"energy, eV": 0.0, "form": "The guest lies off the sites, 1.41 Å from the nearest. Empty sites: Mo (1.4 Å from the guest), Mo (1.4 Å from the guest)."}, "B": {"energy, eV": 0.27, "form": "The guest is on a site of Mo, 0.29 Å from its centre. Empty site: Mo (2.9 Å from the guest)."}, "C": {"energy, eV": 0.31, "form": "The guest lies off the sites, 1.46 Å from the nearest. Empty sites: Mo (1.5 Å from the guest), Mo (1.5 Å from the guest)."}, "D": {"energy, eV": 2.36, "form": "The guest is on a site of Mo, 0.58 Å from its centre. Empty or shared sites: Mo (3.1 Å from the guest), Mo (3.5 Å from the guest). An atom of Mo (2.4 Å from the guest) lies off the sites, 2.1 Å from an atom of C."}}, "hops": [{"from": "B", "to": "C", "in which": "the guest moves 1.49 Å", "top, eV": 0.54}, {"from": "C", "to": "B", "in which": "the guest moves 1.49 Å", "top, eV": 0.54}, {"from": "B", "to": "B", "in which": "an atom of Mo moves 2.87 Å", "top, eV": 2.86}, {"from": "B", "to": "D", "in which": "an atom of Mo moves 1.34 Å", "top, eV": 2.47}, {"from": "D", "to": "B", "in which": "an atom of Mo moves 1.8 Å", "top, eV": 2.49}]}, "run_times": ["r²SCAN relaxation of the perfect supercell, in our DFT code (128 atoms): 54 s on 16 vCPUs (AMD EPYC).", "r²SCAN single points at the full cutoff, on the fine mesh with a search for lower electronic states, and on the coarse mesh, in our DFT code, 2 runs (127 to 128 atoms): 450 to 935 s each on 16 vCPUs (AMD EPYC, Intel Xeon).", "single points in PBEsol, RPBE, optB86b-vdW, in our DFT code, 2 runs (127 to 128 atoms): 96 to 112 s each on 8 vCPUs (AMD EPYC).", "relaxations of a reference crystal or molecule in each functional, in our DFT code, 8 runs (1 to 8 atoms): 5 to 20 s each on 8 vCPUs (AMD EPYC).", "a search for forms and paths with the learned potential PET-OMat-S 1.0, which only proposes structures (127 atoms): 2,063 s on 8 vCPUs (AMD EPYC).", "a stretch of the search for the lowest path, which is many r²SCAN relaxations and elastic bands, in our DFT code (127 atoms): 432 s on one H100.", "r²SCAN single points at the full cutoff, on the fine mesh with a search for lower electronic states, and on the coarse mesh, in our DFT code, 7 runs (127 to 128 atoms): 29 to 39 s each on one H100.", "single points in PBEsol, RPBE, optB86b-vdW, in our DFT code, 2 runs (127 to 128 atoms): 10 to 30 s each on one H100.", "a search for single sites' forms with the learned potential PET-OMat-S 1.0, which only proposes structures, 2 runs (127 to 128 atoms): 57 to 419 s each on 4 vCPUs (AMD EPYC, Intel Xeon).", "r²SCAN relaxations of one site, in our DFT code, 2 runs (127 to 128 atoms): 97 to 503 s each on 8 vCPUs (AMD EPYC, AMD EPYC 9755)."]}